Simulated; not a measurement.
{"formula": "Mg3ZnO4", "space_group": "Pmmm", "property": "spin–orbit splittings at the band edges", "method": {"name": "r²SCAN with spin–orbit coupling", "program": "dft", "known_error": "In our tests on 11 semiconductors with no atom heavier than tellurium, r²SCAN's split-off energies were typically 5% under the measured ones (in Carrier and Wei, arXiv:cond-mat/0403409), while its gaps are usually too narrow, and its spin splittings have had only one test against measurement (Sakano et al., arXiv:1205.3005)."}, "notes": ["The bands, and so the gap, were made self-consistent with spin–orbit coupling, with no atom moved.", "The crystal has an inversion, which with time reversal keeps every level twofold, so no band's spins are split.", "Coordinates of k are in the reciprocal axes of the conventional cell.", "The remaining notes are on the crystal's structure and ground state.", "The gap in r²SCAN is typically 20 to 30% too narrow, by our tests."], "values": {"r²SCAN_gap_without_the_coupling_eV": 3.76, "r²SCAN_gap_with_the_coupling_eV": 3.76, "valence_top_at": "near k = (0.17, 0.5, 0.5)", "conduction_bottom_at": "Γ", "valence_spin_splitting_meV": 0, "valence_spin_splitting_coefficient_α_eV_Å": 0, "conduction_spin_splitting_meV": 0, "conduction_spin_splitting_coefficient_α_eV_Å": 0}, "structure": {"cell": {"a": 2.988, "b": 4.219, "c": 5.968}, "sites": [["Mg", "1a", 0, 0, 0], ["Mg", "2t", 0.5, 0.5, 0.2501], ["Zn", "1c", 0, 0, 0.5], ["O", "1e", 0, 0.5, 0], ["O", "1g", 0, 0.5, 0.5], ["O", "2s", 0.5, 0, 0.2447]], "relaxed_in": "r²SCAN", "starting_structure": "a calculated one from the Alexandria database"}, "ground_state": {"method": "r²SCAN", "program": "dft", "energy_above_hull_meV_per_atom": 23, "magnetic_order": "none"}, "notes_on_the_results": {"notes": ["Without the coupling, neither edge is a threefold level that lies clear of the other bands, so no split-off energy is given."]}, "run_times": {"this_property": ["r²SCAN+SOC single point with band energies (8 atoms, 120 k-points, with a search for the band edges over many further k-points): 6 s on 16 vCPUs (AMD EPYC)."]}}